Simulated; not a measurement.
{"fragment": "CH3C(CH3)NCHCH", "formula": "C5H8N", "face": "Ni₂Al₃(10-11)", "about": "Part of a network of reactions for the thermal atomic layer deposition of Ni2Al3 on itself. The slab was cut from the crystal at rev-vdW-DF2's lattice (a = 4.023, c = 4.895 Å), and is 8.5 Å thick, with its lowest 56% of atoms held and Al outermost. In rev-vdW-DF2 it had the lowest surface energy of 27 endings of 9 low-index faces that aren't polar, each in its smallest cell, at chemical potentials midway between those of the film's equilibria with its two neighbouring solids. In rev-vdW-DF2's tests of this slab with Cl, CO and an adatom, a finer k-mesh than the energies' moved an energy of adsorption by up to 0.01 eV (0.9%), a wider cell (where the site was the same) by 0.01 eV (0.9%), and more held layers by 0.04 eV (2.9%), where the percentages are of those energies' mean size.", "method": "Plane-wave PAW DFT. rev-vdW-DF2 made the structures and vibrations, from starts that learned potentials proposed, and r²SCAN+rVV10, optB88-vdW and RPBE are single points on those structures. optB88-vdW is close kin to rev-vdW-DF2, so their agreement shows little, and RPBE has no dispersion, so it binds large fragments too weakly. A star marks what is adsorbed. Each fragment is alone in its cell on a clean face, where a film that grows is crowded and rough. Energies are electronic, with no zero-point energy unless they say so. The slab is Al60Ni30, with its lowest 50 atoms held, in a cell of 1.21 nm² by 27.5 Å, with a dipole correction. Its k-mesh is 2×2 shifted for structures and 3×3 for energies, which are extrapolated from a Gaussian smearing of 0.2 eV. Each energy had a search for lower electronic states. rev-vdW-DF2's also tested for a magnet, and the other methods have spin only where it found one. Free molecules and solids were relaxed in rev-vdW-DF2 too, in cells and meshes of their own, and each method has one cutoff for them and the slab. Atoms count as bonded within 1.22 times the sum of their covalent radii plus 0.1 Å, and hollows of different stacking aren't told apart. Wavenumbers are with the slab held still, so by the reduced mass the stretch of a bond to one of its atoms is too low, by up to about half where that atom is much the lighter.", "search": "The learned potential PET-MAD relaxed 112 starts, which were made by docking it at random sites. It then tried 96 changes to the lowest. Another learned potential relaxed 144 more starts. DFT relaxed 5 of the proposed structures.", "known_errors": ["Against 9 binding energies of H, O and small molecules on Ru, Rh and Ir, derived from measurements, the mean absolute error was 0.33 eV (29% of the mean size) in rev-vdW-DF2, 0.49 (43%) in r²SCAN+rVV10, 0.33 (29%) in optB88-vdW and 0.29 (25%) in RPBE. In rev-vdW-DF2, all of them were too strong. RPBE's error is mostly that of NH₃ and two alkanes, which it binds too weakly or not at all. In rev-vdW-DF2, 7 differences between them of over 0.2 eV (0.61 on average) were 25% off, and 100% had the right sign. So rev-vdW-DF2 missed our pass mark (0.2 eV and 25%, with differences under 50% off and 85% right in sign). Trends between faces are barely tested. No measured case had a halogen, a precursor or a large ligand, or was on Mo or a compound.", "A random 75 early fragments were searched again, about three times as hard and from another seed. In rev-vdW-DF2 that found a state over 0.1 eV lower (3% of a mean formation energy) in 6 of them, by at most 0.8 eV. The larger ones among them had had about 50 to 65 starts on PET-MAD, where later ones have 112."], "first_starts_that_became_something_else_on_PET-MAD": {"cyclo[CHCHN(C(CH3)2)]*": 1, "cyclo[C(CH3)2CH(CH)N]*": 1, "CH3C(CH2)NCHCH2*": 1}, "formation_energy_eV": {"reaction": "5 CH4(g) + NH3(g) → CH3C(CH3)NCHCH* + 7.5 H2(g)", "rev-vdW-DF2": 3.71, "r²SCAN+rVV10": 4.37, "optB88-vdW": 3.53, "RPBE": 5.56, "range": "2.03 eV, 47% of their mean size (0.84 eV without RPBE)", "signs": "agree"}, "in_rev-vdW-DF2": {"bonded": "C to 2 Al; N to 1 Al; C to 1 Al", "bonds_to_the_slab_Å": {"C1–Al(s)": [2.08, 2.13], "N5–Al(s)": [1.89], "C6–Al(s)": [2.18]}, "own_bonds_Å": {"C1–C3": 1.44, "C3–N5": 1.33, "N5–C6": 1.5, "C6–C7": 1.53, "C6–C11": 1.53}, "bader_charge_e": -2.29, "bader_charges_e": {"C1": -1.15, "C3": 0.52, "N5": -1.42, "C6": -0.22, "C7": 0.01, "C11": 0.02}, "work_function_eV": {"clean": 3.87, "with_it": 3.58}, "largest_move_of_a_slab_atom_Å": 0.65, "poses_and_their_eV_above_it_on_the_structures_mesh": [["C to 2 Al; N to 1 Al; C to 1 Al", 0.0], ["C to 2 Al; C to 1 Al; N to 1 Al", 0.05], ["C to 2 Al; N to 2 Al; C to 1 Al", 0.1]], "structure_Å": "C1 0.00 0.00 1.64; H2 0.73 0.41 2.36; C3 -1.18 -0.47 2.31; H4 -1.37 -0.19 3.36; N5 -2.07 -1.24 1.69; C6 -3.38 -1.76 2.20; C7 -4.11 -0.73 3.07; H8 -4.23 0.23 2.55; H9 -5.11 -1.10 3.34; H10 -3.56 -0.53 4.01; C11 -3.11 -3.02 3.02; H12 -2.50 -2.78 3.92; H13 -2.56 -3.78 2.44; H14 -4.05 -3.48 3.36; Al(s) 0.96 -1.10 0.16; Al(s) 0.08 1.44 0.08; Al(s) -1.76 -1.64 -0.12; Al(s) -4.45 -2.29 0.38"}, "run_times": ["a search for a fragment's poses with the learned potential PET-MAD (104 atoms): 706 s on 16 vCPUs (Intel Xeon).", "relaxations with a learned potential, and not DFT (104 atoms): 34 s on one shared H100.", "rev-vdW-DF2 relaxation of a slab, 6 runs (90 to 104 atoms): 31 to 205 s each on 16 vCPUs (AMD EPYC, Intel Xeon).", "rev-vdW-DF2 single point on a slab, with a search for lower electronic states, 3 runs (90 to 104 atoms): 22 to 587 s each on 16 vCPUs (AMD EPYC, Intel Xeon).", "r²SCAN+rVV10 single point on a slab, with a search for lower electronic states, 2 runs (90 to 104 atoms): 116 to 209 s each on 16 vCPUs (AMD EPYC, Intel Xeon).", "optB88-vdW single point on a slab, with a search for lower electronic states, 2 runs (90 to 104 atoms): 99 to 123 s each on 16 vCPUs (Intel Xeon).", "RPBE single point on a slab, with a search for lower electronic states, 2 runs (90 to 104 atoms): 61 to 205 s each on 16 vCPUs (AMD EPYC, Intel Xeon).", "rev-vdW-DF2 force constants of an adsorbate by finite differences in the DFT code, 3 runs (104 atoms): 369 to 1,134 s each on 16 vCPUs (AMD EPYC, Intel Xeon)."]}